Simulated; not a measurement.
{"formula": "CrH2", "space_group": "I4/mmm", "property": "surface energy and work function", "of": {"face": "(1 0 0)", "termination": "CrH2, with CrH2 at 1.56 Å beneath it as cut"}, "method": {"name": "r²SCAN on a slab", "program": "dft", "known_error": "In our r²SCAN tests on four faces of Fe and Ni, work functions were 0.25 to 1.0 eV too low, and Fe's mean surface energy matched measurement; other magnets' are untested."}, "notes": ["The slab was started in the crystal's magnetic order, and no other was tried at the face.", "The surface stress is rough: in our test on one face of a metal, it went from 0.8 to 1.9 N/m with the mesh and the thickness.", "The moments are sizes, for each element's outermost atoms, however deep those lie. Each is within a sphere whose radius is about 0.4 of its atom's shortest bond, so a change in that bond at the face changes the value by that alone.", "The cut breaks 31.0 Cr–Cr (3.03 Å) and 31.0 Cr–H (1.87 Å) bonds per nm², for the two new faces together.", "The slab is bare and stoichiometric. A learned potential (PET-OMat) chose its cut and starting positions, from which r²SCAN relaxed it. A reconstruction may have been missed, and no other thickness was tried.", "The remaining notes are on the crystal's structure and ground state.", "r²SCAN can give a metal moments that are too large, or that the real one lacks, and can choose the wrong order."], "caution": "The crystal's structure or ground state is in some doubt; see the notes after the results.", "values": {"surface_energy_J_per_m2": 1.19, "work_function_eV": 3.7, "tensile_surface_stress_averaged_over_directions_N_per_m": 0.6, "outer_atoms_move_out_from_slab_middle_A": {"H": 0.04, "Cr": -0.13}, "moment_within_spheres_of_topmost_atoms_μB": {"Cr": 2.78}, "their_moment_within_spheres_in_the_crystal_μB": {"Cr": 2.45}}, "structure": {"cell": {"a": 3.12, "c": 4.142}, "sites": [["Cr", "2a", 0, 0, 0], ["H", "4d", 0, 0.5, 0.25]], "relaxed_in": "r²SCAN", "starting_structure": "a calculated one from the Materials Project", "slab": {"atoms": 24, "thickness_A": 12.5, "surface_cell": {"a": 3.12, "b": 4.14, "gamma": 90.0}}}, "ground_state": {"method": "r²SCAN", "program": "dft", "energy_above_hull_meV_per_atom": 0, "magnetic_order": "antiferromagnetic"}, "notes_on_the_results": {"notes": ["Another cut of this face gives 0.89 J/m².", "The remaining notes are on the crystal's structure and ground state.", "The crystal's relaxation began in space group Fm-3m with 3 atoms in the primitive cell, and didn't keep that symmetry.", "Against the structure on which the magnetic orders were first compared, the lowest one's relaxation strains the crystal by up to 4.6%."]}, "run_times": {"this_property": ["The learned potential PET-OMat, first guess at the structure, which DFT may not use (6 atoms): 6 s on 4 vCPUs (AMD EPYC).", "The learned potential PET-OMat, screening and relaxations of candidate slabs, 3 runs (at most 96 atoms): from 33 s (1 face) to 1.9 min (12 faces) on 16 vCPUs, summing to 3.1 min.", "r²SCAN relaxation in a fixed cell, 5 runs (spin-polarised, cell with vacuum): from 20 s (30 atoms, 81 k-points, 5 steps) to 49 s (24 atoms, 108 k-points, 5 steps) on 16 vCPUs (Intel Xeon), summing to 2.9 min.", "r²SCAN single point, 9 runs (spin-polarised): from 6 s (12 atoms, 2,646 k-points) to 51 s (48 atoms, 126 k-points, cell with vacuum) on 16 vCPUs, summing to 3.8 min.", "Together these used 2.6 vCPU-hours.", "These runs were for 5 cuts of its faces together."]}}